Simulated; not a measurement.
{"subject": "A step of wet etching: the Mo–O bond of MoO₂(OH)–OMoO₂OH, attacked in water by NH₂OH, by its O, with 3 further water molecules", "context": "The cluster is a free molecule that stands for one site of MoO₃, as on the metal in an oxidising bath, with no lattice to hold it. A metal starts with at most four neighbours here, fewer than it has in many solids, and so may react far more easily than its film. Its levels include its uptake of water, which is taken to be fast, so they aren't like for like with a nonmetal's. It can take up only the case's own few waters, which it shares with any second metal, so it may still have too few. The etchant is met in hydroxylamine strippers. Clusters and etchants are crossed systematically, so this needn't be a workable etch, and one step's rate isn't a film's etch rate.", "cluster_smiles": "[O]=[Mo](=[O])([OH])[O:2][Mo:1](=[O])(=[O])[OH]", "etchant_smiles": "[OH:3]N", "numbered_atoms": "1 is the centre, 2 leaves it, and 3 or an atom like it attacks. Protons on N, O, S and halogens are free to move, so the names are of the starting forms.", "total_charge": 0, "method": {"search": "A learned potential (OrbMol-v2), with a correction for the solvent that we fitted to DFT, searched at random for the complexes, intermediates and saddles, with protons passing directly or by way of the other molecules. It kept only paths on which the named etchant breaks the named bond, though a water may bind the centre too, and which leave the cluster's other bonds whole. So an attack by another of the molecules, on another bond or on a capping group may be faster. It also left out structures with a further bridge to a metal, which can be much lower. Most of that search ran on a quicker network that we taught to copy the potential, which then refined the lowest. A second search tried more of the waters on each metal, and other ways of sharing them and their protons, at the minima and saddles of the likelier paths, and a third did so again at those that then seemed to decide the barrier. DFT converged those that seemed clearly lower, and ωB97M-V chose among them. B3LYP-D4 binds each of a metal's ligands about 10 kJ/mol more weakly than ωB97M-V. That, and its liking for H₃O⁺, were then allowed for in choosing those forms, the paths and the side wells. All structures are closed shells, so no path by way of radicals, or of the solid's own electrons and holes, was searched.", "structures_and_vibrations": "B3LYP-D4 in PySCF, in a C-PCM continuum of water with SMD's radii (but at least 2 Å for metals), then converged the lowest candidates, followed each saddle downhill to both its ends by relaxations in short steps, and gave the vibrations, by differences of its forces. Its basis is def2-SVP on H to F, and def2-TZVP on heavier atoms without the main groups' f functions, with diffuse functions on N, chalcogens and halogens. Every structure, vibration and energy here is from DFT or beyond. ", "energies": "Final energies are single points by PySCF, in the def2-TZVPD basis with density fitting, in SMD's continuum of water at 25 °C, with SMD18's radii for Br and I and at least 2 Å for each metal. Elements past Kr have def2's scalar-relativistic core potentials, and there is no other relativity, no spin–orbit coupling and no counterpoise correction. The second continuum is C-PCM, with 1.2 times the van der Waals radii (1.32 Å for H, and at least 2.4 Å for metals) and no surface tensions. The values in a vacuum are on the same structures. There most ions with two or more negative charges don't bind their last electrons, which only the basis holds in. CCSD(T) is a composite estimate of its basis limit in a vacuum, with ωB97M-V's solvation energy added: Hartree–Fock in quadruple zeta, MP2's correlation extrapolated from triple and quadruple zeta (both by PySCF), and Psi4's DLPNO-CCSD(T) less its local MP2 in triple zeta, with its normal cut-offs, but for a tight one on pairs and looser ones on triples. The bases are jun-cc-pV(n+d)Z for H, B to F and Al to Cl, cc-pwCVnZ for the d block, and aug-cc-pwCVnZ less its highest diffuse shell for the heavier p block, with core potentials from Cu on. The d block's outer cores and the heavier p block's d shells are correlated, and other cores are frozen. On 14 small reactions of ours, the local approximation was 0.014 eV (0.6% of their mean size) from canonical CCSD(T) on average, and at most 0.04 eV (3%), and bound every complex a little too weakly.", "charges_and_bond_orders": "Charges, Wiberg's bond orders (both in intrinsic atomic orbitals) and frontier levels are ωB97M-V's in SMD. Atoms are numbered by their lines in that point's own structure, and angles are in degrees.", "free_energies": "A free energy adds to each method's energy the zero-point and thermal terms of a rigid rotor and harmonic oscillator, with Grimme's free-rotor entropy for soft modes, at 1 mol/L. Each state is the lowest arrangement that was found for it, with no symmetry number or entropy of conformers, so values are for one bond. Changes of conformer and of hydrogen bonds, the moves of protons away from an intermediate's centre or within the reactants' and products' complexes, and a metal's uptake of water are all taken to be fast.", "barriers_and_rates": "The barrier is the largest rise in free energy along the path, from the separate reactants, their complex, or any intermediate that is reached before that rise's top. B3LYP-D4, with estimated thermal terms, judges which minima off the path are so reached. But where such a minimum seemed deep enough to raise the barrier, and its way in lay within about 30 kJ/mol of that top, ωB97M-V at 25 °C settles it for all methods. Every method's barrier is along the path that is lowest by ωB97M-V, which needn't be its own lowest. Rates are Eyring's, with no tunnelling or recrossing. The continuum is that of pure water at 25 °C at every temperature, which is a rough stand-in for a hot or concentrated bath, and its own entropy is counted in the energy. Bringing molecules together costs a gas's entropy here, so a barrier from the separate reactants probably grows too fast with temperature, by roughly 15 kJ/mol in 100 K, and these rates give no reliable activation energy."}, "known_errors": "These calculations missed their check against measurements, in every method. On 31 measured rates of molecules in water, ωB97M-V's barriers are 13 kJ/mol (17%) off on average, which is over a hundredfold in rate. It orders 49 of 53 clearly different pairs of molecules' rates rightly, but its differences are about as far off as the measured ones are large. Against 19 etch rates of Si, Ge and their compounds, each taken as one site's barrier, it's 27 kJ/mol (30%) off, and orders only 16 of 21 clear pairs rightly, so it doesn't predict selectivities. Its 22 activation energies are 30 kJ/mol (51%) too low on average. No molecule tested an oxidation, fluoride's attack on Si, or any bond of Si or Ge but Si–O, and nothing tested HfO₂, ZrO₂, a low-k film or any III–V compound but AlN. For metals, ωB97M-V's barriers are 15 kJ/mol (29%) too low on average for eight exchanges on dissolved Al and Ga. Against nine etch rates of metals' oxides they are 44 (54%) too low, and order only 8 of 14 clear pairs rightly. In our own tests, three new searches in place of the one, with an earlier and less thorough way of following them up, moved 102 barriers by 4 kJ/mol (6%) on average, 13 of them by over 10, and by at most 26. Converging and vibrating the structures again in a triple-zeta basis on every atom moved 21 smaller cases' barriers by 1.2 kJ/mol (1.4%) on average, and by at most 4. The forces leave out the grid's response. Adding it, on a finer grid, moved 34 structures' free energies by 0.3 kJ/mol on average (0.4% of a typical barrier), and by at most 3.", "separate_reactants": {"about": "The zero of every level is the cluster alone at 1 mol/L, and the etchant together with its waters at 1 mol/L, each in the continuum. Its metal has taken up no more water there, so the other levels include any that it then binds.", "cluster": {"centre": "Mo6", "centre's_charge": 1.97, "centre's_neighbours": [{"atoms": "Mo6–O5", "group": "O(Mo), which leaves", "length_ang": 1.88, "bond_order": 0.76, "charge": -0.8, "hydrogen_bonds_accepted": 0}, {"atoms": "Mo6–O7", "group": "O", "length_ang": 1.697, "bond_order": 1.72, "charge": -0.62, "hydrogen_bonds_accepted": 0, "angle_from_the_leaving_atom": 110}, {"atoms": "Mo6–O8", "group": "O", "length_ang": 1.695, "bond_order": 1.73, "charge": -0.61, "hydrogen_bonds_accepted": 0, "angle_from_the_leaving_atom": 108}, {"atoms": "Mo6–O9", "group": "OH", "length_ang": 1.867, "bond_order": 0.87, "charge": -0.77, "hydrogen_bonds_accepted": 0, "angle_from_the_leaving_atom": 111}], "highest_filled_eV": -11.493, "lowest_empty_eV": -0.696, "imaginary_modes_counted_as_real_per_cm": ["28i"]}, "etchant_with_its_waters": {"molecules": "H₃NO + 3 H₂O", "highest_filled_eV": -10.059}}, "mechanism": "binding first: the metal takes a new group, beside its waters or in place of one, and the bond breaks afterwards", "lowest_path_found": [{"point": "the reactants' complex", "molecules": "Mo₂H₅O₉⁻ + H₄NO⁺ + H₂O", "free_energy_at_25_C_kJ_per_mol": {"ωB97M-V": -28.2, "PBE0-D3(BJ)": -30.8, "r²SCAN-D4": -42.9, "LC-ωPBE-D3(BJ)": -30.9, "ωB97M-V in C-PCM": -52.6}, "energy_without_thermal_terms_by_ωB97M-V_kJ_per_mol": -105.8, "centre": "Mo6", "centre's_charge": 1.9, "centre's_neighbours": [{"atoms": "Mo6–O5", "group": "O(Mo), which leaves", "length_ang": 1.925, "bond_order": 0.67, "charge": -0.83, "hydrogen_bonds_accepted": 0}, {"atoms": "Mo6–O7", "group": "O", "length_ang": 1.713, "bond_order": 1.65, "charge": -0.62, "hydrogen_bonds_accepted": 1, "angle_from_the_leaving_atom": 101}, {"atoms": "Mo6–O8", "group": "O", "length_ang": 1.704, "bond_order": 1.74, "charge": -0.6, "hydrogen_bonds_accepted": 0, "angle_from_the_leaving_atom": 99}, {"atoms": "Mo6–O9", "group": "OH", "length_ang": 1.926, "bond_order": 0.76, "charge": -0.82, "hydrogen_bonds_accepted": 0, "angle_from_the_leaving_atom": 148}, {"atoms": "Mo6–O12", "group": "OH₂", "length_ang": 2.351, "bond_order": 0.19, "charge": -0.76, "hydrogen_bonds_accepted": 0, "angle_from_the_leaving_atom": 77}, {"atoms": "Mo6–O13", "group": "OH₂", "length_ang": 2.39, "bond_order": 0.17, "charge": -0.74, "hydrogen_bonds_accepted": 0, "angle_from_the_leaving_atom": 79}]}, {"point": "saddle 1", "what": "Between the two ends of its descents, Mo6–O10 forms and H17 moves from O10 to O13.", "unstable_mode_per_cm": "464i", "that_mode_mostly_changes": ["O13–H17", "O10–H17"], "free_energy_at_25_C_kJ_per_mol": {"ωB97M-V": -7.6, "PBE0-D3(BJ)": -22.9, "r²SCAN-D4": -34.0, "LC-ωPBE-D3(BJ)": -13.6, "ωB97M-V in C-PCM": -11.2}, "energy_without_thermal_terms_by_ωB97M-V_kJ_per_mol": -81.4, "centre": "Mo6", "centre's_charge": 1.92, "centre's_neighbours": [{"atoms": "Mo6–O5", "group": "O(Mo), which leaves", "length_ang": 1.887, "bond_order": 0.77, "charge": -0.83, "hydrogen_bonds_accepted": 0}, {"atoms": "Mo6–O7", "group": "O", "length_ang": 1.713, "bond_order": 1.62, "charge": -0.65, "hydrogen_bonds_accepted": 1, "angle_from_the_leaving_atom": 120}, {"atoms": "Mo6–O8", "group": "O", "length_ang": 1.709, "bond_order": 1.68, "charge": -0.64, "hydrogen_bonds_accepted": 0, "angle_from_the_leaving_atom": 117}, {"atoms": "Mo6–O9", "group": "OH", "length_ang": 1.886, "bond_order": 0.85, "charge": -0.77, "hydrogen_bonds_accepted": 0, "angle_from_the_leaving_atom": 97}, {"atoms": "Mo6–O10", "group": "O(N)", "length_ang": 2.351, "bond_order": 0.21, "charge": -0.54, "hydrogen_bonds_accepted": 1, "angle_from_the_leaving_atom": 80}], "other_changing_bonds": [{"atoms": "O10–H17", "length_ang": 1.21, "bond_order": 0.42}, {"atoms": "O13–H17", "length_ang": 1.208, "bond_order": 0.42}]}, {"point": "intermediate 1", "what": "an intermediate with the bond whole, and a new group other than water on the metal", "molecules": "Mo₂H₇NO₉ + 2 H₂O", "free_energy_at_25_C_kJ_per_mol": {"ωB97M-V": -31.7, "PBE0-D3(BJ)": -33.3, "r²SCAN-D4": -48.0, "LC-ωPBE-D3(BJ)": -33.8, "ωB97M-V in C-PCM": -52.9}, "energy_without_thermal_terms_by_ωB97M-V_kJ_per_mol": -117.2, "centre": "Mo6", "centre's_charge": 1.86, "centre's_neighbours": [{"atoms": "Mo6–O5", "group": "O(Mo), which leaves", "length_ang": 1.892, "bond_order": 0.76, "charge": -0.82, "hydrogen_bonds_accepted": 0}, {"atoms": "Mo6–O7", "group": "O", "length_ang": 1.702, "bond_order": 1.75, "charge": -0.59, "hydrogen_bonds_accepted": 0, "angle_from_the_leaving_atom": 101}, {"atoms": "Mo6–O8", "group": "O", "length_ang": 1.703, "bond_order": 1.75, "charge": -0.58, "hydrogen_bonds_accepted": 0, "angle_from_the_leaving_atom": 102}, {"atoms": "Mo6–O9", "group": "OH₂", "length_ang": 2.335, "bond_order": 0.2, "charge": -0.75, "hydrogen_bonds_accepted": 0, "angle_from_the_leaving_atom": 80}, {"atoms": "Mo6–O10", "group": "O(N)", "length_ang": 2.053, "bond_order": 0.51, "charge": -0.59, "hydrogen_bonds_accepted": 0, "angle_from_the_leaving_atom": 155}, {"atoms": "Mo6–O14", "group": "OH₂", "length_ang": 2.294, "bond_order": 0.22, "charge": -0.75, "hydrogen_bonds_accepted": 1, "angle_from_the_leaving_atom": 85}]}, {"point": "saddle 2", "what": "Between the two ends of its descents, Mo6–O5 breaks.", "unstable_mode_per_cm": "47i", "that_mode_mostly_changes": ["O5–Mo6"], "free_energy_at_25_C_kJ_per_mol": {"ωB97M-V": 3.6, "PBE0-D3(BJ)": 0.9, "r²SCAN-D4": -11.9, "LC-ωPBE-D3(BJ)": 2.2, "ωB97M-V in C-PCM": -11.4}, "energy_without_thermal_terms_by_ωB97M-V_kJ_per_mol": -72.9, "centre": "Mo6", "centre's_charge": 1.9, "centre's_neighbours": [{"atoms": "Mo6–O5", "group": "O(Mo), which leaves", "length_ang": 3.098, "bond_order": 0.04, "charge": -0.78, "hydrogen_bonds_accepted": 2}, {"atoms": "Mo6–O7", "group": "O", "length_ang": 1.705, "bond_order": 1.74, "charge": -0.61, "hydrogen_bonds_accepted": 0, "angle_from_the_leaving_atom": 77}, {"atoms": "Mo6–O8", "group": "O", "length_ang": 1.699, "bond_order": 1.73, "charge": -0.61, "hydrogen_bonds_accepted": 0, "angle_from_the_leaving_atom": 174}, {"atoms": "Mo6–O9", "group": "OH", "length_ang": 1.866, "bond_order": 0.89, "charge": -0.79, "hydrogen_bonds_accepted": 0, "angle_from_the_leaving_atom": 76}, {"atoms": "Mo6–O10", "group": "O(N)", "length_ang": 2.014, "bond_order": 0.54, "charge": -0.59, "hydrogen_bonds_accepted": 0, "angle_from_the_leaving_atom": 66}, {"atoms": "Mo6–O14", "group": "OH₂", "length_ang": 2.278, "bond_order": 0.22, "charge": -0.75, "hydrogen_bonds_accepted": 0, "angle_from_the_leaving_atom": 85}]}, {"point": "the products' complex", "molecules": "MoH₈NO₆⁺ + MoHO₄⁻ + H₂O", "free_energy_at_25_C_kJ_per_mol": {"ωB97M-V": -9.2, "PBE0-D3(BJ)": -7.0, "r²SCAN-D4": -21.1, "LC-ωPBE-D3(BJ)": -8.7, "ωB97M-V in C-PCM": -28.4}, "energy_without_thermal_terms_by_ωB97M-V_kJ_per_mol": -91.3, "centre": "Mo6", "centre's_charge": 1.87, "centre's_neighbours": [{"atoms": "Mo6–O5", "group": "OH(Mo), which leaves", "length_ang": 5.126, "bond_order": 0, "charge": -0.83, "hydrogen_bonds_accepted": 1}, {"atoms": "Mo6–O7", "group": "O", "length_ang": 1.701, "bond_order": 1.75, "charge": -0.59, "hydrogen_bonds_accepted": 0}, {"atoms": "Mo6–O8", "group": "O", "length_ang": 1.703, "bond_order": 1.75, "charge": -0.59, "hydrogen_bonds_accepted": 0}, {"atoms": "Mo6–O9", "group": "OH", "length_ang": 1.915, "bond_order": 0.77, "charge": -0.81, "hydrogen_bonds_accepted": 0}, {"atoms": "Mo6–O10", "group": "O(N)", "length_ang": 2.034, "bond_order": 0.52, "charge": -0.59, "hydrogen_bonds_accepted": 0}, {"atoms": "Mo6–O12", "group": "OH₂", "length_ang": 2.36, "bond_order": 0.18, "charge": -0.74, "hydrogen_bonds_accepted": 1}, {"atoms": "Mo6–O14", "group": "OH₂", "length_ang": 2.288, "bond_order": 0.23, "charge": -0.76, "hydrogen_bonds_accepted": 0}]}], "barrier": {"at_25_C_kJ_per_mol": {"ωB97M-V": 35.3, "PBE0-D3(BJ)": 34.2, "r²SCAN-D4": 36.1, "LC-ωPBE-D3(BJ)": 36.0, "ωB97M-V in C-PCM": 41.5}, "range_over_the_methods_kJ_per_mol": 7.3, "that_range_as_percent_of_ωB97M-V's_barrier": 21, "by_ωB97M-V_it_runs": "from intermediate 1 to saddle 2", "its_parts_by_ωB97M-V_kJ_per_mol": {"energy_in_a_vacuum": -38.9, "the_continuum": 83.2, "zero_point_energy": -8.1, "thermal_enthalpy": -0.4, "minus_T_times_entropy": -0.5}, "the_same_rise_by_the_structures'_B3LYP-D4_kJ_per_mol": 43.0}, "rates": [{"celsius": 25, "barrier_by_ωB97M-V_kJ_per_mol": 35.3, "log10_of_the_rate_per_second_with_1_mol_per_L_of_etchant": {"ωB97M-V": 6.6, "PBE0-D3(BJ)": 6.8, "r²SCAN-D4": 6.5, "LC-ωPBE-D3(BJ)": 6.5, "ωB97M-V in C-PCM": 5.5}}, {"celsius": 80, "barrier_by_ωB97M-V_kJ_per_mol": 35.3, "log10_of_the_rate_per_second_with_1_mol_per_L_of_etchant": {"ωB97M-V": 7.6, "PBE0-D3(BJ)": 7.8, "r²SCAN-D4": 7.5, "LC-ωPBE-D3(BJ)": 7.5, "ωB97M-V in C-PCM": 6.6}}], "another_path": {"mechanism": "binding first: the metal takes a new group, beside its waters or in place of one, and the bond breaks afterwards", "points": ["the reactants' complex", "saddle 1", "intermediate 1", {"point": "saddle 3", "what": "Between the two ends of its descents, H17 moves from O14 to O5 and H25 moves from O13 to O14.", "unstable_mode_per_cm": "489i", "that_mode_mostly_changes": ["O14–H17", "O5–H17"], "free_energy_at_25_C_kJ_per_mol": {"ωB97M-V": 7.1, "PBE0-D3(BJ)": 9.7, "r²SCAN-D4": -9.6, "LC-ωPBE-D3(BJ)": 2.6, "ωB97M-V in C-PCM": -4.9}, "energy_without_thermal_terms_by_ωB97M-V_kJ_per_mol": -63.6, "centre": "Mo6", "centre's_charge": 1.87, "centre's_neighbours": [{"atoms": "Mo6–O5", "group": "OH(Mo), which leaves", "length_ang": 2.045, "bond_order": 0.46, "charge": -0.84, "hydrogen_bonds_accepted": 0}, {"atoms": "Mo6–O7", "group": "O", "length_ang": 1.702, "bond_order": 1.74, "charge": -0.61, "hydrogen_bonds_accepted": 0, "angle_from_the_leaving_atom": 94}, {"atoms": "Mo6–O8", "group": "O", "length_ang": 1.709, "bond_order": 1.72, "charge": -0.61, "hydrogen_bonds_accepted": 0, "angle_from_the_leaving_atom": 96}, {"atoms": "Mo6–O9", "group": "OH", "length_ang": 1.915, "bond_order": 0.78, "charge": -0.8, "hydrogen_bonds_accepted": 0, "angle_from_the_leaving_atom": 153}, {"atoms": "Mo6–O10", "group": "O(N)", "length_ang": 2.173, "bond_order": 0.34, "charge": -0.67, "hydrogen_bonds_accepted": 0, "angle_from_the_leaving_atom": 82}, {"atoms": "Mo6–O12", "group": "OH₂", "length_ang": 2.407, "bond_order": 0.15, "charge": -0.72, "hydrogen_bonds_accepted": 0, "angle_from_the_leaving_atom": 73}], "other_changing_bonds": [{"atoms": "O5–H17", "length_ang": 1.16, "bond_order": 0.46}, {"atoms": "O13–H25", "length_ang": 1.619, "bond_order": 0.15}, {"atoms": "O14–H17", "length_ang": 1.258, "bond_order": 0.37}]}, {"point": "intermediate 2", "what": "an intermediate with the bond whole, and a new group other than water on the metal", "molecules": "Mo₂H₇NO₉ + 2 H₂O", "free_energy_at_25_C_kJ_per_mol": {"ωB97M-V": -2.8, "PBE0-D3(BJ)": 0.4, "r²SCAN-D4": -15.4, "LC-ωPBE-D3(BJ)": -3.9, "ωB97M-V in C-PCM": -10.2}, "energy_without_thermal_terms_by_ωB97M-V_kJ_per_mol": -87.7, "centre": "Mo6", "centre's_charge": 1.86, "centre's_neighbours": [{"atoms": "Mo6–O5", "group": "OH(Mo), which leaves", "length_ang": 2.326, "bond_order": 0.2, "charge": -0.84, "hydrogen_bonds_accepted": 0}, {"atoms": "Mo6–O7", "group": "O", "length_ang": 1.708, "bond_order": 1.7, "charge": -0.62, "hydrogen_bonds_accepted": 0, "angle_from_the_leaving_atom": 85}, {"atoms": "Mo6–O8", "group": "O", "length_ang": 1.704, "bond_order": 1.75, "charge": -0.59, "hydrogen_bonds_accepted": 0, "angle_from_the_leaving_atom": 168}, {"atoms": "Mo6–O9", "group": "OH", "length_ang": 1.899, "bond_order": 0.81, "charge": -0.8, "hydrogen_bonds_accepted": 0, "angle_from_the_leaving_atom": 84}, {"atoms": "Mo6–O10", "group": "O(N)", "length_ang": 2.03, "bond_order": 0.54, "charge": -0.59, "hydrogen_bonds_accepted": 0, "angle_from_the_leaving_atom": 81}, {"atoms": "Mo6–O12", "group": "OH₂", "length_ang": 2.322, "bond_order": 0.21, "charge": -0.74, "hydrogen_bonds_accepted": 0, "angle_from_the_leaving_atom": 77}]}, {"point": "saddle 4", "what": "Between the two ends of its descents, Mo6–O5 breaks.", "unstable_mode_per_cm": "41i", "that_mode_mostly_changes": ["O5–Mo6"], "free_energy_at_25_C_kJ_per_mol": {"ωB97M-V": 10.0, "PBE0-D3(BJ)": 3.9, "r²SCAN-D4": -9.9, "LC-ωPBE-D3(BJ)": 8.2, "ωB97M-V in C-PCM": -2.3}, "energy_without_thermal_terms_by_ωB97M-V_kJ_per_mol": -72.1, "centre": "Mo6", "centre's_charge": 1.9, "centre's_neighbours": [{"atoms": "Mo6–O5", "group": "OH(Mo), which leaves", "length_ang": 3.366, "bond_order": 0, "charge": -0.83, "hydrogen_bonds_accepted": 0}, {"atoms": "Mo6–O7", "group": "O", "length_ang": 1.713, "bond_order": 1.67, "charge": -0.64, "hydrogen_bonds_accepted": 0, "angle_from_the_leaving_atom": 70}, {"atoms": "Mo6–O8", "group": "O", "length_ang": 1.695, "bond_order": 1.76, "charge": -0.59, "hydrogen_bonds_accepted": 0, "angle_from_the_leaving_atom": 175}, {"atoms": "Mo6–O9", "group": "OH", "length_ang": 1.865, "bond_order": 0.9, "charge": -0.78, "hydrogen_bonds_accepted": 0, "angle_from_the_leaving_atom": 80}, {"atoms": "Mo6–O10", "group": "O(N)", "length_ang": 2.027, "bond_order": 0.52, "charge": -0.59, "hydrogen_bonds_accepted": 0, "angle_from_the_leaving_atom": 74}, {"atoms": "Mo6–O12", "group": "OH₂", "length_ang": 2.195, "bond_order": 0.29, "charge": -0.73, "hydrogen_bonds_accepted": 0, "angle_from_the_leaving_atom": 79}]}, "the products' complex"], "barrier_at_25_C_kJ_per_mol": {"ωB97M-V": 41.8, "PBE0-D3(BJ)": 43.0, "r²SCAN-D4": 38.4, "LC-ωPBE-D3(BJ)": 42.1, "ωB97M-V in C-PCM": 50.6}}, "other_minima": [{"point": "intermediate 3", "what": "an intermediate with the bond whole, and a new group other than water on the metal", "molecules": "Mo₂H₇NO₉ + 2 H₂O", "free_energy_at_25_C_kJ_per_mol": {"ωB97M-V": -21.4, "PBE0-D3(BJ)": -24.6, "r²SCAN-D4": -39.0, "LC-ωPBE-D3(BJ)": -24.5, "ωB97M-V in C-PCM": -37.2}, "energy_without_thermal_terms_by_ωB97M-V_kJ_per_mol": -104.1, "centre": "Mo6", "centre's_charge": 1.87, "centre's_neighbours": [{"atoms": "Mo6–O5", "group": "O(Mo), which leaves", "length_ang": 1.919, "bond_order": 0.7, "charge": -0.83, "hydrogen_bonds_accepted": 0}, {"atoms": "Mo6–O7", "group": "O", "length_ang": 1.704, "bond_order": 1.73, "charge": -0.6, "hydrogen_bonds_accepted": 0, "angle_from_the_leaving_atom": 99}, {"atoms": "Mo6–O8", "group": "O", "length_ang": 1.698, "bond_order": 1.75, "charge": -0.59, "hydrogen_bonds_accepted": 0, "angle_from_the_leaving_atom": 103}, {"atoms": "Mo6–O9", "group": "OH", "length_ang": 1.942, "bond_order": 0.7, "charge": -0.83, "hydrogen_bonds_accepted": 0, "angle_from_the_leaving_atom": 145}, {"atoms": "Mo6–O10", "group": "OH(N)", "length_ang": 2.506, "bond_order": 0.12, "charge": -0.49, "hydrogen_bonds_accepted": 0, "angle_from_the_leaving_atom": 80}, {"atoms": "Mo6–O12", "group": "OH₂", "length_ang": 2.377, "bond_order": 0.18, "charge": -0.75, "hydrogen_bonds_accepted": 0, "angle_from_the_leaving_atom": 78}]}], "ways_into_side_wells": [{"from": "intermediate 1", "to": "intermediate 3", "point": "saddle 5", "what": "Between the two ends of its descents, H15 moves from O4 to O13 and H17 moves from O13 to O10.", "unstable_mode_per_cm": "800i", "that_mode_mostly_changes": ["O4–H15", "O13–H15"], "free_energy_at_25_C_kJ_per_mol": {"ωB97M-V": -17.4, "PBE0-D3(BJ)": -22.9, "r²SCAN-D4": -41.9, "LC-ωPBE-D3(BJ)": -22.0, "ωB97M-V in C-PCM": -39.6}, "energy_without_thermal_terms_by_ωB97M-V_kJ_per_mol": -91.0, "centre": "Mo6", "centre's_charge": 1.87, "centre's_neighbours": [{"atoms": "Mo6–O5", "group": "O(Mo), which leaves", "length_ang": 1.961, "bond_order": 0.6, "charge": -0.82, "hydrogen_bonds_accepted": 0}, {"atoms": "Mo6–O7", "group": "O", "length_ang": 1.704, "bond_order": 1.73, "charge": -0.61, "hydrogen_bonds_accepted": 0, "angle_from_the_leaving_atom": 99}, {"atoms": "Mo6–O8", "group": "O", "length_ang": 1.708, "bond_order": 1.73, "charge": -0.61, "hydrogen_bonds_accepted": 0, "angle_from_the_leaving_atom": 99}, {"atoms": "Mo6–O9", "group": "OH", "length_ang": 1.949, "bond_order": 0.69, "charge": -0.83, "hydrogen_bonds_accepted": 0, "angle_from_the_leaving_atom": 150}, {"atoms": "Mo6–O10", "group": "O(N)", "length_ang": 2.239, "bond_order": 0.27, "charge": -0.62, "hydrogen_bonds_accepted": 1, "angle_from_the_leaving_atom": 80}, {"atoms": "Mo6–O14", "group": "OH₂", "length_ang": 2.413, "bond_order": 0.17, "charge": -0.77, "hydrogen_bonds_accepted": 0, "angle_from_the_leaving_atom": 79}], "other_changing_bonds": [{"atoms": "O4–H15", "length_ang": 1.224, "bond_order": 0.41}, {"atoms": "O10–H17", "length_ang": 1.537, "bond_order": 0.17}, {"atoms": "O13–H15", "length_ang": 1.194, "bond_order": 0.42}, {"atoms": "O13–H17", "length_ang": 1.025, "bond_order": 0.66}]}], "net_reaction": {"about": "That bond's reaction with the neutral reagent, between separate molecules in the continuum with no explicit water, each at 1 mol/L but for water, which is pure. Against eight measured equilibria, ωB97M-V's net reactions are 28 kJ/mol (109%) too favourable for the four in which HF replaces a borate's OH, and 6 (47%) off on average for the rest.", "smiles": "NO + [O]=[Mo](=[O])([OH])[O][Mo](=[O])(=[O])[OH] >> N[O][Mo](=[O])(=[O])[OH] + [O]=[Mo](=[O])([OH])[OH]", "free_energy_at_25_C_kJ_per_mol": {"ωB97M-V": -22.9, "PBE0-D3(BJ)": -23.5, "r²SCAN-D4": -28.9, "LC-ωPBE-D3(BJ)": -22.0, "CCSD(T)": -16.1, "ωB97M-V in C-PCM": -34.0}, "energy_without_thermal_terms_by_ωB97M-V_kJ_per_mol": -22.0}, "other_saddles_or_held_points": {"about": "These are the structures' own B3LYP-D4 energies, with no thermal terms, above the reactants' complex. None is on the paths above.", "list": [{"between": ["intermediate 3", "intermediate 2"], "is_a_saddle": true, "energy_kJ_per_mol": 51.3, "changing_bonds_ang": ["O–H 1.25", "O–H 1.65", "O–H 1.17"]}]}, "starts_in_the_search": 7523, "series": ["MO₂(OH)–OMO₂OH, in which what changes is the element M", "MoO₂(OH)–OMoO₂OH with each etchant"], "structures_ang": {"the separate cluster": ["O 0.013 0.832 -2.370", "Mo 0.244 -0.690 -1.662", "O 1.974 -1.318 -1.981", "O -0.847 -1.778 -2.377", "O -0.124 -0.597 0.179", "Mo -0.273 0.577 1.640", "O 0.750 1.913 1.423", "O 0.221 -0.248 3.037", "O -2.016 1.222 1.820", "H 2.702 -0.685 -2.125", "H -2.645 0.774 2.417"], "the reactants' complex": ["O 1.471 -1.955 -3.263", "Mo 0.887 -0.695 -2.232", "O -0.540 0.032 -2.949", "O 2.124 0.524 -2.044", "O 0.455 -1.388 -0.555", "Mo -0.829 -1.560 0.868", "O -2.022 -0.436 0.367", "O -1.465 -3.089 0.469", "O -1.172 -1.512 2.763", "O -1.742 2.151 -2.042", "N -1.488 2.125 -0.667", "O 0.582 0.159 1.631", "O 1.041 -2.741 1.771", "O 1.221 2.170 -0.087", "H 0.844 0.902 1.029", "H -0.753 -2.203 3.301", "H 1.765 2.929 0.172", "H -1.785 1.214 -0.244", "H -0.465 2.272 -0.462", "H -2.033 2.885 -0.241", "H 0.270 0.566 2.453", "H 1.501 -3.267 1.096", "H 1.714 -2.133 2.120", "H 1.688 1.711 -0.829", "H -1.268 1.340 -2.423"], "saddle 1": ["O 1.399 3.604 -0.128", "Mo 0.703 2.113 -0.649", "O 1.145 1.812 -2.301", "O -1.047 2.201 -0.524", "O 1.301 0.697 0.463", "Mo 1.823 -1.116 0.457", "O 1.495 -2.098 -0.907", "O 1.753 -1.958 1.942", "O 3.682 -0.826 0.325", "O -0.506 -1.361 0.658", "N -1.088 -1.131 1.904", "O -1.872 1.487 2.030", "O -1.779 -0.369 -1.141", "O 0.066 -0.714 -3.003", "H -1.718 0.606 -0.976", "H -0.398 -1.363 2.636", "H -1.174 -0.861 -0.219", "H -1.397 -0.115 2.007", "H -1.903 -1.750 2.026", "H 4.057 -0.645 -0.556", "H -1.660 1.834 1.134", "H -1.169 -0.522 -1.931", "H -2.831 1.589 2.125", "H 0.480 0.173 -2.922", "H 0.637 -1.286 -2.452"], "intermediate 1": ["O 2.648 1.686 1.034", "Mo 1.324 2.652 0.433", "O 1.514 2.890 -1.285", "O 1.333 4.190 1.224", "O -0.311 1.774 0.780", "Mo -1.619 0.480 0.340", "O -2.044 0.952 -1.240", "O -2.923 0.950 1.330", "O -0.647 -0.522 2.211", "O -2.381 -1.422 0.225", "N -1.951 -2.322 -0.736", "O 1.167 0.548 -2.676", "O 1.902 -0.894 1.409", "O 0.120 -0.687 -0.597", "H 2.341 -0.011 1.340", "H -2.515 -2.235 -1.597", "H 2.584 -1.541 1.640", "H -0.950 -2.125 -0.963", "H -2.049 -3.282 -0.372", "H -1.063 -1.368 2.442", "H 0.505 0.688 -3.371", "H 0.317 -0.719 2.094", "H 1.319 1.439 -2.280", "H 0.511 -0.240 -1.409", "H 0.868 -0.879 0.025"], "saddle 2": ["O -0.884 -1.669 2.492", "Mo -0.922 0.152 1.904", "O 0.649 0.844 2.208", "O -2.124 1.055 2.737", "O -1.250 0.219 0.183", "Mo 1.037 1.075 -1.722", "O -0.153 0.505 -2.803", "O 2.397 1.452 -2.668", "O 0.305 2.698 -1.164", "O 1.269 -0.767 -0.943", "N 0.273 -1.722 -1.113", "O -2.297 2.537 -0.804", "O 0.610 -3.450 0.981", "O 2.285 1.278 0.174", "H 1.519 -3.480 1.316", "H 0.456 -2.501 -0.418", "H 0.121 -2.872 1.613", "H 0.258 -2.077 -2.081", "H -0.643 -1.295 -0.871", "H -0.700 2.742 -1.064", "H -2.775 2.419 -1.639", "H -2.140 1.626 -0.461", "H -1.687 -2.058 2.879", "H 2.669 2.164 0.274", "H 1.727 1.124 0.990"], "the products' complex": ["O -1.970 -1.733 -1.446", "Mo -1.855 -2.400 0.161", "O -3.076 -3.604 0.354", "O -2.076 -1.132 1.332", "O -0.102 -3.138 0.450", "Mo 1.132 1.786 1.158", "O 0.743 2.013 2.798", "O 2.812 2.029 1.015", "O 0.568 3.421 0.334", "O 1.170 -0.234 1.389", "N 1.779 -1.103 0.495", "O 1.260 1.014 -1.068", "O -1.229 0.806 -1.952", "O -1.060 1.308 0.710", "H 1.873 1.523 -1.622", "H -0.374 3.649 0.408", "H 0.118 -4.001 0.060", "H 2.737 -1.323 0.808", "H 1.816 -0.662 -0.447", "H 1.200 -1.979 0.447", "H 0.391 0.962 -1.554", "H -1.650 1.196 -2.732", "H -1.544 -0.132 -1.882", "H -1.388 0.430 1.034", "H -1.278 1.304 -0.252"], "saddle 3": ["O 2.504 -1.351 -1.167", "Mo 1.883 -0.713 0.323", "O 1.116 -2.022 1.174", "O 3.227 -0.082 1.208", "O 0.489 0.535 -0.266", "Mo -0.535 1.949 0.799", "O -1.394 2.526 -0.552", "O 0.784 3.016 1.002", "O -1.562 2.546 2.300", "O -1.789 0.235 1.257", "N -1.713 -0.986 0.608", "O 0.693 0.637 2.400", "O 0.890 -1.922 -3.302", "O -0.407 0.206 -2.487", "H 0.154 0.068 2.974", "H -2.414 2.102 2.449", "H 0.085 0.394 -1.345", "H -2.525 -1.561 0.875", "H -1.722 -0.883 -0.419", "H -0.850 -1.507 0.868", "H 1.324 1.100 2.974", "H 1.525 -1.887 -2.548", "H 0.389 -2.743 -3.179", "H -0.193 0.953 -3.070", "H 0.041 -0.610 -2.878"], "intermediate 2": ["O -2.688 -0.665 -1.160", "Mo -2.267 0.781 -0.284", "O -3.471 1.093 0.910", "O -2.141 2.130 -1.375", "O -0.529 0.596 0.538", "Mo 1.554 1.381 -0.136", "O 1.741 1.877 1.487", "O 3.069 1.684 -0.852", "O 0.565 2.824 -0.876", "O 2.038 -0.573 0.126", "N 1.266 -1.594 0.660", "O 0.732 0.387 -2.067", "O -0.356 -2.038 -1.549", "O -0.128 -0.431 2.920", "H 0.031 0.897 -2.504", "H -0.394 2.753 -1.084", "H -0.509 0.314 1.499", "H 0.540 -1.891 -0.040", "H 0.820 -1.317 1.560", "H 1.891 -2.393 0.839", "H 0.378 -0.536 -1.986", "H -0.357 -2.821 -2.121", "H -1.290 -1.727 -1.480", "H 0.350 0.122 3.559", "H -0.846 -0.854 3.416"], "saddle 4": ["O -3.017 0.071 -0.656", "Mo -2.315 1.532 -0.017", "O -3.528 2.404 0.859", "O -1.709 2.540 -1.320", "O -0.859 1.111 1.099", "Mo 1.884 1.039 -0.852", "O 2.242 1.784 0.648", "O 3.341 1.006 -1.718", "O 0.876 2.330 -1.745", "O 1.860 -0.742 0.116", "N 2.086 -0.828 1.481", "O 0.561 -0.327 -1.946", "O -1.148 -1.914 -0.722", "O -0.537 -1.445 1.890", "H 0.021 0.085 -2.641", "H -0.112 2.453 -1.593", "H -0.775 0.194 1.479", "H 2.862 -1.483 1.663", "H 1.199 -1.176 1.924", "H 2.329 0.100 1.873", "H -0.034 -0.985 -1.466", "H -1.389 -2.740 -1.169", "H -1.939 -1.322 -0.776", "H -0.807 -1.830 1.021", "H -1.091 -1.859 2.569"], "intermediate 3": ["O -2.945 0.355 1.394", "Mo -2.303 1.308 0.080", "O -2.104 0.303 -1.345", "O -3.384 2.610 -0.268", "O -0.600 1.963 0.512", "Mo 1.305 1.943 0.281", "O 1.778 2.161 1.903", "O 1.606 3.439 -0.463", "O 2.813 0.880 -0.323", "O 0.917 -0.423 1.007", "N 1.384 -1.437 0.171", "O 0.564 1.073 -1.804", "O -0.768 -2.101 -1.341", "O -1.055 -1.346 2.302", "H 1.118 0.403 -2.232", "H 3.148 1.063 -1.217", "H -1.252 -2.255 2.028", "H 0.596 -1.771 -0.470", "H 2.152 -1.000 -0.373", "H 1.763 -2.216 0.728", "H -0.356 0.731 -1.846", "H -1.305 -2.796 -0.929", "H -1.334 -1.291 -1.328", "H 0.093 -0.792 1.522", "H -1.832 -0.805 2.010"], "saddle 5": ["O 0.391 1.970 -1.859", "Mo 0.051 0.440 -2.603", "O 0.808 0.393 -4.146", "O -1.727 0.243 -2.814", "O 0.687 -0.931 -1.549", "Mo 0.638 -1.867 0.174", "O -0.658 -2.928 -0.142", "O 2.044 -2.820 -0.011", "O 0.588 -1.830 2.122", "O -0.769 -0.177 0.597", "N -0.768 0.442 1.836", "O 1.026 2.287 0.772", "O -2.934 -0.091 -0.753", "O 2.251 -0.135 0.642", "H -2.408 0.078 -1.811", "H -0.312 -0.204 2.514", "H -2.122 -0.155 -0.132", "H -0.222 1.328 1.766", "H -1.730 0.644 2.144", "H 1.454 -1.857 2.560", "H 1.483 3.117 0.975", "H -3.363 -0.963 -0.750", "H 0.772 2.330 -0.181", "H 2.921 -0.104 -0.059", "H 1.900 0.789 0.707"]}, "run_times": ["search by a learned potential (OrbMol-v2) plus a model of solvation (25 atoms): 685 s on 32 vCPUs (AMD EPYC).", "convergence of saddles, with the descents to their ends, by B3LYP-D4 in C-PCM water, in PySCF, 18 runs (25 atoms): 543 to 2,874 s each on 16 vCPUs (AMD EPYC, Intel Xeon).", "relaxation of the lowest candidates by B3LYP-D4 in C-PCM water, in PySCF, 11 runs (25 atoms): 186 to 1,002 s each on 16 vCPUs (AMD EPYC, Intel Xeon).", "search by a learned potential (OrbMol-v2) plus a model of solvation, 7 runs (5 to 25 atoms): 11 to 1,257 s each on 16 vCPUs (AMD EPYC, Intel Xeon).", "vibrations by B3LYP-D4 in C-PCM water, in PySCF, 14 runs (25 atoms): 518 to 1,088 s each on 32 vCPUs (AMD EPYC, Intel Xeon).", "def2-TZVPD single points in PySCF, in four functionals in SMD water, and in ωB97M-V also in C-PCM and a vacuum, 21 runs (25 atoms): 816 to 1,693 s each on 8 vCPUs (AMD EPYC, Intel Xeon).", "relaxation of the lowest candidates by B3LYP-D4 in C-PCM water, in PySCF (11 atoms): 548 s on 8 vCPUs (Intel Xeon).", "vibrations by B3LYP-D4 in C-PCM water, in PySCF (11 atoms): 165 s on 16 vCPUs (AMD EPYC).", "relaxation of the lowest candidates by B3LYP-D4 in C-PCM water, in PySCF, 7 runs (5 to 14 atoms): 19 to 188 s each on 4 vCPUs (AMD EPYC, Intel Xeon).", "vibrations by B3LYP-D4 in C-PCM water, in PySCF, 7 runs (5 to 14 atoms): 11 to 194 s each on 4 vCPUs (AMD EPYC, Intel Xeon).", "def2-TZVPD single points in PySCF, in four functionals in SMD water, and in ωB97M-V also in C-PCM and a vacuum, 8 runs (5 to 14 atoms): 28 to 608 s each on 4 vCPUs (AMD EPYC, Intel Xeon).", "search by a learned potential (OrbMol-v2) plus a model of solvation, 3 runs (5 to 9 atoms): 72 to 201 s each on 4 vCPUs (AMD EPYC, Intel Xeon)."]}